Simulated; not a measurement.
{"formula": "GaAl2N3", "space_group": "Cm", "property": "point defect", "of": {"defect": "interstitial Al"}, "method": {"name": "r²SCAN supercell at one k-point, searched from several starting structures in PBEsol, corrected for its size, and set against HSE06's band edges", "program": "VASP 6.6.1, with our DFT code for the band edges and the permittivity, and pydefect 0.10.1 for the correction", "known_error": "This sort of defect wasn't checked systematically, but donors' levels deeper than 0.1 eV were 0.4 eV from measured ones on average, and anion vacancies' 0.6 eV; formation energies were 0.5 eV off for Schottky and Frenkel pairs, nearly all in halides, and a like calculation of neutral oxygen vacancies was 0.8 eV off."}, "notes": ["Charges from +3 to −4 were calculated, in a supercell of 96 atoms whose images lie 9.7 Å apart. There, at one mean-value k-point, away from Γ, VASP relaxed 38 defect structures with PBEsol, and then, with r²SCAN, the best at each charge that the defect held. A relaxation stops, often at its first step in the second functional, once it is predicted to gain under 4 meV more in the first or 8 meV in the second, and that gain is counted. One that runs out of steps may have up to 50 meV left. The size correction (after Kumagai and Oba) uses a static permittivity of 8.3 to 9.5 by axis.", "The remaining notes are on the crystal's structure and ground state.", "The gap in r²SCAN is typically 20 to 30% too narrow, by our tests."], "caution": "Some of these results are doubtful; see the notes after them.", "structure": {"cell": {"a": 11.475, "b": 3.131, "c": 7.414, "beta": 104.81}, "sites": [["Ga", "2a", 0, 0, 0], ["Ga", "2a", 0.3325, 0, 0.6641], ["Al", "2a", 0.0556, 0, 0.6086], ["Al", "2a", 0.3866, 0, 0.2773], ["Al", "2a", 0.6655, 0, 0.3325], ["Al", "2a", 0.7208, 0, 0.945], ["N", "2a", 0.1281, 0, 0.8691], ["N", "2a", 0.1785, 0, 0.4785], ["N", "2a", 0.4621, 0, 0.5367], ["N", "2a", 0.5144, 0, 0.1574], ["N", "2a", 0.7913, 0, 0.2067], ["N", "2a", 0.8451, 0, 0.8202]], "relaxed_in": "r²SCAN", "starting_structure": "a calculated one from the Materials Project"}, "values": {"host_band_gap_eV": 4.68, "stable_charges": null, "transition_levels": [{"charges": "+3/+1", "above_valence_band_eV": 2.65, "below_conduction_band_eV": 2.03}, {"charges": "+1/-1", "above_valence_band_eV": 4.31, "below_conduction_band_eV": 0.38}], "formation_energy_with_fermi_level_at_valence_band_top_eV": {"+3": -0.12, "+2": 2.76, "+1": 5.18, "0": null, "-1": 13.8}, "formation_energy_with_fermi_level_in_mid_gap_eV": 6.91, "growth_for_these_energies": {"favours_the_defect": "most", "chemical_potentials_from_elements_at_0_K_eV": {"Al": -1.96}, "in_equilibrium_with": ["the phases into which the crystal would decompose, in its place", "elemental Ga", "solid AlN from the Materials Project"]}, "opposite_growth": {"chemical_potentials_from_elements_at_0_K_eV": {"Al": -2.23}, "in_equilibrium_with": ["the phases into which the crystal would decompose, in its place", "N₂ gas at 1000 K and 1 bar", "solid GaN from the Materials Project"], "adds_to_formation_energy_eV": 0.28}, "capture_of_a_carrier": {"charge_before": 1, "captures": "hole", "zero_phonon_line_eV": 2.43, "relaxation_energy_eV": 0.91, "mean_phonon_energy_meV": 64, "huang_rhys_factor": null, "classical_barrier_to_nonradiative_capture_eV": null, "emission_peak_if_radiative_eV": 1.52, "emission_width_at_300_K_eV": 0.62}}, "ground_state": {"method": "r²SCAN", "program": "our DFT code", "energy_above_hull_meV_per_atom": 6, "magnetic_order": "none"}, "notes_on_the_results": {"notes": ["Aligned by the mean electrostatic potential, HSE06's valence-band top lies 0.63 eV below r²SCAN's, and its conduction-band bottom 0.16 eV above r²SCAN's, whose gap is 3.89 eV with the supercell's settings. Unless it is said below, a deep level stays put while those edges move, so its depth changes by that edge's shift.", "The level (+3/+1) takes more than one electron at once (negative U), and there the charge +2 lies 0.23 eV higher. The level (+1/−1) takes more than one electron at once, but a charge between may be stable, so a negative U isn't shown.", "At a charge of +3, it has 5 N at 1.81 to 2.12 Å, and one Al atom has moved 1.0 Å away from it. At a charge of +1, it has 4 N at 1.85 to 2.06 Å, and one Ga atom has moved 2.4 Å away from it. At a charge of −1, it has 4 N at 1.93 to 1.98 Å, and one Ga atom has moved 2.7 Å away from it.", "These energies put the crystal 6 meV per atom above its competing phases of other formulas, which is within the functional's error, so it is taken as level with them, which narrows the chemical potentials' range or fixes them. From its element at 0 K, whatever else that would form, it costs 1.96 eV less.", "At a charge of +1 the defect can capture a hole from the valence-band top, which frees 2.43 eV. The atoms then move, and give 0.91 eV to phonons, so the emission peaks at 1.52 eV. Of that relaxation, 0.17 eV is the correction for the cell's size, mostly for the ions' polarisation beyond it. The motion and its forces are only those within the cell. By the forces that set off that motion, the phonons' mean energy is 64 meV. That makes the band 0.57 eV wide at half its height in the cold, and 0.62 eV at 300 K. The classical barrier to capture and the Huang–Rhys factor are too sensitive to the small forces that were left on the initial structure to be given. Any error in HSE06's gap passes into these energies. This capture is at the level (+2/+1), 2.43 eV above the valence-band top and 2.26 eV below the conduction-band bottom. That isn't among the levels above, since the state at a charge of +2 misses being stable by 0.23 eV where it comes nearest. In that state, with one unpaired electron and 39% of the atoms' spin on one Ga, it has 4 N at 1.82 to 2.05 Å, and one Ga atom has moved 2.3 Å away from it. Stiff modes rule the phonons' mean energy, so a Huang–Rhys factor made from it would be a lower bound. In our tests in GaN, this method's emission peaks were 0.15 to 0.9 eV too low.", "At charges of +3, +1 and −1, nine of the structures began with this Al exchanged with a nearby Ga. Low-lying results were relaxed at neighbouring charges too. The promising ones were relaxed with r²SCAN too, and were to count only where they lay over 0.05 eV below the best other structure. In VASP's runs with r²SCAN, those led to a lower structure than the rest of the search did, by 0.39 eV at +2, 1.18 eV at +1, 1.13 eV at 0 and 1.30 eV at −1. At +2, +1, 0 and −1 this Al has taken the place of one Ga, and lies 0.10 to 0.17 Å from that site. So the defect is there really Al on Ga's site, with an interstitial Ga 2.44 to 2.56 Å away. At +1 that Ga has 3 N at 1.89 to 2.11 Å and 1 Ga at 2.26 Å. No barrier between the forms was calculated, so a higher one may persist, with other levels. Not every stable charge has that form, and a level between two forms holds only in equilibrium, since the atoms have to change places. Once this Al has the site of one Ga, and that atom lies about 3.4 Å away or more, the two are taken as separate defects, and aren't counted here. Those may together cost less.", "Where this defect's charge is +3 or +2, an atom has left its site, or a carrier lies some way off, so the defect has no clear centre. The size correction's point charge is then put at whichever of several places, among the defect's parts, makes the correction largest. One point charge describes so extended a defect only roughly, so those energies and their levels are less sure.", "N₂ is taken as no richer than at 1000 K and 1 bar, and all else is at 0 K. With the Fermi level near enough to the valence-band top its energy is below zero, so it would form until it had pushed the Fermi level back.", "The size correction reaches 2.4 eV, so the energy at a charge of +3 is less sure. Each charge's spin was chosen in PBEsol, at a k-point that splits degenerate levels, so a higher one may be the true one. Only its likeliest places were calculated, so a lower one may have been missed. Only the nearest neighbours are listed, so longer bonds may be left out. HSE06 often makes so wide a gap too narrow, by a few tenths of an eV or, in the widest, by over 2 eV, so levels may lie further from one edge or both than is given, and one just inside the true gap may be missed. The edges' error also passes into the formation energies of charged states, and of those with a shallow or localised carrier.", "At some charges this defect may be lower with a carrier that traps itself beside it, since such a trap wasn't sought at every charge. So the values that this is likeliest to change aren't given, and the others are for the structures that were found."]}, "run_times": {"this_property": ["Our DFT code, r²SCAN single point (12 atoms, 81 k-points): 15 s on 4 vCPUs (AMD EPYC 7R13).", "Our DFT code, HSE06 single point (12 atoms, 48 k-points): 28 s on 16 vCPUs (AMD EPYC).", "Our DFT code, r²SCAN single point with band energies (12 atoms, 162 k-points, bands at 4 k-points): 13 s on 4 vCPUs (AMD EPYC).", "Our DFT code, r²SCAN DFPT Γ-point phonons, permittivity and Born charges with their ground state (12 atoms, 81 k-points, further k-points of its own for the field's response): 54 s on 4 vCPUs (Intel Xeon 6975P-C).", "pydefect, finite-size charge corrections, 44 runs: 2 to 6 s each on 4 vCPUs, summing to 2.4 min.", "Its runs, timed or not, include those on the perfect crystal, and any on an element, but not those behind its hull of competing phases."]}}